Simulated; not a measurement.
{"formula": "LaGaTe2", "space_group": "P2_1/m", "property": "point defect", "of": {"defect": "Br on Te's site", "site": ["Te", "2e", 0.7043, 0.25, 0.4207]}, "method": {"name": "HSE06 supercell at one k-point, with the atoms held where r²SCAN+rVV10 left them after a search in PBEsol, and corrected for its size", "program": "VASP 6.6.1, with our DFT code for the band gap and the permittivities, and pydefect 0.10.1 for the correction"}, "notes": ["Charges from +1 to −1 were calculated, in a supercell of 48 atoms whose images lie 11.0 Å apart. There, at one mean-value k-point, away from Γ, VASP relaxed eleven defect structures with PBEsol, and then, with r²SCAN+rVV10, the best at each charge that the defect held. A relaxation stops, often at its first step in the second functional, once it is predicted to gain under 4 meV more in the first or 8 meV in the second, and that gain is counted. One that runs out of steps may have up to 50 meV left. The size correction (after Kumagai and Oba) uses a static permittivity of 20 to 39 by axis. Of two sites it is on the one that is lowest at a charge of +1, by 0.23 eV in PBEsol. Its other charges were started only there, and on another site its levels may differ.", "Only the nearest neighbours are listed, so longer bonds may be left out.", "A shallow level's depth isn't the hybrid's own, since the model takes its mass and permittivity from the study in r²SCAN.", "The remaining notes are on the crystal's structure and ground state.", "The gap in r²SCAN+rVV10 is typically 20 to 30% too narrow, by our tests."], "caution": "Some of these results are doubtful; see the notes after them.", "structure": {"cell": {"a": 6.293, "b": 4.503, "c": 8.839, "beta": 110.32}, "sites": [["La", "2e", 0.1359, 0.25, 0.2919], ["Ga", "2e", 0.2663, 0.25, 0.8125], ["Te", "2e", 0.7043, 0.25, 0.4207], ["Te", "2e", 0.7241, 0.25, 0.9306]], "relaxed_in": "r²SCAN+rVV10", "starting_structure": "a calculated one from the Alexandria database"}, "values": {"host_band_gap_eV": 1.52, "stable_charges": [1, 0], "transition_levels": [{"charges": "+1/0", "above_valence_band_eV": 1.52, "below_conduction_band_eV": 0.0, "kind": "shallow donor"}]}, "ground_state": {"method": "r²SCAN+rVV10", "program": "our DFT code", "energy_above_hull_meV_per_atom": 23, "magnetic_order": "none"}, "notes_on_the_results": {"notes": ["VASP then ran HSE06 on two of the defect's structures and on the perfect cell, with the atoms held. Those are the states that were stable in r²SCAN or might become so, and the hybrid hasn't tested any other charge. The valence-band top is the perfect cell's highest level, moved by r²SCAN's step from its k-point to the true top, and the gap of 1.5 eV is HSE06's by our DFT code. These values leave out spin–orbit coupling, which narrows the ground state's gap by 0.06 eV.", "As the Fermi level rises through the gap, the defect's charge goes from +1 to 0. (+1/0) is shallow: no deeper state of its electron was found, and a hydrogen-like model with a calculated band mass of 0.32 free-electron masses binds it by under 0.01 eV. No negative state was found to be stable in the gap.", "Counting from the valence-band top, the study from r²SCAN+rVV10's energies, in the same gap, has (+1/0) shallow, under 0.01 eV from the conduction-band bottom by a hydrogen-like model.", "At a charge of +1, it has 4 La at 3.15 to 3.43 Å and 2 Ga at 3.35 to 3.39 Å, where Te had 2 Ga at 3.10 Å and 4 La at 3.28 to 3.36 Å.", "In HSE06 some of the charge is in a band at a charge of 0, so that state is left out.", "Much of the conduction-band bottom lies on La, whose 4f levels r²SCAN+rVV10 misplaces, so the defect's levels are less sure than usual. At a charge of −1 the extra electrons spread widely from each of the search's usual starting structures that settled in PBEsol, whose conduction band lies too low. So four distorted starting structures were relaxed again at a k-point where that band lies 0.23 eV higher. None gave a settled structure with those electrons localised in the gap. A DX centre isn't ruled out.", "These further numbers aren't settled. A state at a charge of 0 isn't counted, since some of the charge is in a band. If it is counted, then by HSE06's own states, at +1 and 0, (+1/0) lies 0.14 eV inside the conduction band. The energy of so spread an electron depends on the cell. At its one k-point, the perfect crystal's lowest empty level lies 0.34 eV above the conduction-band bottom, and the electron gains up to 0.09 eV by exchange with itself."], "on_the_method": {"known_error": "Twenty donors' levels were 0.13 eV from measured ones on average, but the eight deeper than 0.1 eV were 0.3 off and the worst 1.2."}}, "run_times": {"this_property": ["Our DFT code, r²SCAN single point, 2 runs (8 atoms): 6 s (36 k-points) and 18 s (160 k-points) on 4 vCPUs (Intel Xeon).", "Our DFT code, r²SCAN single point with band energies, 4 runs (8 atoms, 36 k-points): from 8 s (bands at 20 k-points) to 18 s (bands at 110 k-points) on 4 vCPUs, summing to 52 s.", "Our DFT code, r²SCAN single point with band energies (8 atoms, 36 k-points, bands at 46 k-points): 5 s on 16 vCPUs (AMD EPYC).", "Our DFT code, HSE06 single point with band energies (8 atoms, 72 k-points, bands at 6 k-points): 4.0 min on 16 vCPUs (Intel Xeon).", "Our DFT code, r²SCAN single point with band energies (8 atoms, 96 k-points, bands at 4 k-points): 7 s on 4 vCPUs (AMD EPYC 9R45).", "Our DFT code, r²SCAN DFPT Γ-point phonons, permittivity and Born charges with their ground state (8 atoms, 96 k-points, 288-point k-mesh for the density and further k-points of its own for the field's response): 99 s on 16 vCPUs (AMD EPYC).", "pydefect, finite-size charge corrections, 11 runs: 2 to 4 s each on 4 vCPUs, summing to 30 s.", "Its runs, timed or not, include those on the perfect crystal, and the semilocal search for the defect's structures."]}}